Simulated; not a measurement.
{"series": "Capture at the levels of Al_Si–O_i in β-Si₃N₄", "what_changes": "the charge", "about": "These values are gathered from the members' own records, and the series may have further members that aren't given here. A pair of members is compared in the methods that have both. The methods disagree on it if two put it in opposite orders, each by more than any stated margin, and it's otherwise too close to tell if one is within that margin. Signs are counted likewise. A percentage is null where the mean size is within the margin. Agreement between methods doesn't show that they're right.", "quantities": [{"quantity": "the level above the valence band, in eV", "methods_and_checks": ["DFT, in supercells of 120 to 224 sites, with the screened hybrid HSE06, r²SCAN with 1/ε∞ of exact exchange (DD-r²SCAN), the middle-range hybrid HISS and plain r²SCAN. Each has its own band edges and its own curves, along the line between the two charges' minima. A small v is a vacancy. HSE06's levels passed their lab check, missing 55 measured ones, mostly in Si, Ge and GaN, by 0.13 eV on average (10% of the gap), while HISS's and r²SCAN's failed it. HSE06's differences within a host missed by 0.14 eV, nearly their own mean size, its only three in oxides were about 0.4 eV too shallow, and no gate oxide or silicon nitride was checked."], "members": [{"member": "(+1/0)", "HSE06": 0.06, "DD-r²SCAN": 0.61}, {"member": "(0/-1)", "HSE06": 0.71, "DD-r²SCAN": 1.18, "r²SCAN": 0.26}], "agreement": {"margin": 0.03, "all methods": {"on_each_member's_sign": {"agree": 2, "disagree": 0}, "on_each_pair's_order": {"disagree": 0}}, "DD-r²SCAN against HSE06": {"on_each_member's_sign": {"agree": 2, "disagree": 0}, "on_each_pair's_order": {"disagree": 0}, "mean_difference": 0.51, "mean_absolute_difference_as_percent_of_the_mean_size": 132.5, "mean_absolute_difference_in_changes_between_members_as_percent_of_their_mean_size": 12.3}}}, {"quantity": "the mean of the two charges' relaxation energies, in eV", "methods_and_checks": ["DFT, in supercells of 120 to 224 sites, with the screened hybrid HSE06, r²SCAN with 1/ε∞ of exact exchange (DD-r²SCAN), the middle-range hybrid HISS and plain r²SCAN. Each has its own band edges and its own curves, along the line between the two charges' minima. A small v is a vacancy. These missed their lab check: 20 in HSE06, mostly in GaN, were too large by 0.17 eV on average (53% of their mean), as an offset and not a factor, though changes within a host were good to 28%."], "members": [{"member": "(+1/0)", "note": "HSE06's and DD-r²SCAN's rest on an extended curve.", "HSE06": 0.75, "DD-r²SCAN": 0.9}, {"member": "(0/-1)", "note": "HSE06's, DD-r²SCAN's and r²SCAN's rest on an extended curve.", "HSE06": 0.94, "DD-r²SCAN": 1.03}]}, {"quantity": "the classical barrier to capturing a hole, in eV, where the level is in the gap and the curves give one under 2.5", "methods_and_checks": ["DFT, in supercells of 120 to 224 sites, with the screened hybrid HSE06, r²SCAN with 1/ε∞ of exact exchange (DD-r²SCAN), the middle-range hybrid HISS and plain r²SCAN. Each has its own band edges and its own curves, along the line between the two charges' minima. A small v is a vacancy. These missed their lab check: half of 16 in HSE06 were 0.12 to 2.3 eV where the measured activation energy is under 0.09, so a high one doesn't show that the real capture is slow."], "members": [{"member": "(+1/0)", "note": "HSE06's and DD-r²SCAN's rest on an extended curve.", "DD-r²SCAN": 0.01}, {"member": "(0/-1)", "note": "HSE06's, DD-r²SCAN's and r²SCAN's rest on an extended curve.", "HSE06": 0.0, "DD-r²SCAN": 0.02, "r²SCAN": 0.05}]}]}